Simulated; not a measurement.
{"formula": "BiIrSe", "space_group": "P2_13", "property": "Bader charges", "method": {"name": "r²SCAN, with Bader's analysis of the density", "program": "our DFT code", "known_error": "In our tests on over 100 crystals, our DFT code's and VASP's mean charges of an element differed by 0.01 e in the median, and by about 0.3 e at most, in perchlorates, where our DFT code's match a calculation with all the electrons."}, "notes": ["A Bader charge is not an oxidation state: in a salt it's usually smaller, and in an alloy it also counts how the atoms share the space.", "Our own script averages the atoms' charges, and gives any maximum of the density on a bond between two like atoms of a non-metal or metalloid to those atoms.", "The values leave out spin–orbit coupling.", "The remaining notes are on the crystal's structure and ground state.", "Without spin–orbit coupling, the gap in r²SCAN of a compound of Pb, Bi or Po can be far wider than the real one, as it is in PbTe and Bi₂Te₃.", "With spin–orbit coupling a gap in r²SCAN is usually too narrow, so it needn't be nearer the real one than the gap without."], "values": {"mean_charges_e": {"Bi": 0.71, "Ir": -0.31, "Se": -0.4}, "mean_basin_volumes_Å3": {"Bi": 22.4, "Ir": 20.4, "Se": 21.0}}, "structure": {"cell": {"a": 6.345}, "sites": [["Bi", "4a", 0.3703, 0.3703, 0.3703], ["Ir", "4a", 0.0132, 0.0132, 0.0132], ["Se", "4a", 0.6208, 0.6208, 0.6208]], "relaxed_in": "r²SCAN", "starting_structure": "a calculated one from the Materials Project"}, "ground_state": {"method": "r²SCAN", "program": "our DFT code", "energy_above_hull_meV_per_atom": 0, "magnetic_order": "none"}, "run_times": {"this_property": ["Our DFT code, r²SCAN single point with Bader charges (12 atoms, 250 k-points): 23 s on 4 vCPUs (AMD EPYC)."]}}